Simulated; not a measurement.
{"formula": "Sc4CN", "space_group": "P2/m", "property": "magnetic ground state among collinear orders", "method": {"name": "r²SCAN", "program": "dft", "known_error": "On metals with no moment on V to Ni or in an f shell in our tests, it told rightly whether a magnet has a net moment or is an antiferromagnet in 4 of 7, gave moments to 7 of 18 that have no magnetic order, and made weak magnets' moments several times too large. Its competing phases and elements may have used one too. Put on one zero, their energies agreed within 0.13 meV per atom in nine of ten, but about one magnetic run in fifty ended in another state."}, "notes": ["The moments are spins alone, and a site's is that within a sphere whose radius is about 0.4 of its atom's shortest bond.", "A label such as Sc1 counts that element's sites, in the structure's order."], "caution": "Some of these results are doubtful; see the notes after them.", "structure": {"cell": {"a": 5.471, "b": 3.281, "c": 5.672, "beta": 90.06}, "sites": [["Sc", "2m", 0.2231, 0, 0.3356], ["Sc", "2n", 0.2266, 0.5, 0.8309], ["C", "1a", 0, 0, 0], ["N", "1f", 0, 0.5, 0.5]], "relaxed_in": "r²SCAN", "starting_structure": "a calculated one from the Alexandria database"}, "values": {"magnetic_order": "antiferromagnetic", "kind_of_order_is_decided_in_this_method": true, "net_moment_μB_per_formula_unit": 0.0, "site_moments_μB": {"Sc1": [0.09, -0.09], "Sc2": [0.08, -0.08]}, "list_of_orders": [{"order": "the ground state's order (spins opposed in all of the Sc1–Sc1 pairs at 3.07 Å, all at 3.55 Å and all at 4.49 Å)", "energy_meV_per_magnetic_atom": -18.2}, {"order": "spins opposed in none of the Sc1–Sc1 pairs at 3.07 Å, all at 3.55 Å and none at 4.49 Å", "energy_meV_per_magnetic_atom": -7.4}, {"order": "parallel spins", "energy_meV_per_magnetic_atom": 0}, {"order": "no moments", "energy_meV_per_magnetic_atom": 27}]}, "ground_state": {"method": "r²SCAN", "program": "dft", "energy_above_hull_meV_per_atom": 31}, "notes_on_the_results": {"notes": ["By their coarse meshes of k-points, the list's energies can be several meV off.", "Spins are opposed in all of the Sc1–Sc1 pairs at 3.07 Å and in all of the Sc1–Sc2 pairs at 3.10 Å. The spins form alternating (100) layers, 2.5 to 3.0 Å apart. The pairs that N bridges at over 140° are Sc–N–Sc at 4.50 Å (180°), all opposed. Only some starts reach its moments, and DFT often gives such a metal moments that the real one lacks, so this one's may not be real.", "This is the lowest state found from nine collinear starts. The list's distances and energies, per Sc, are from rougher runs with fewer k-points, on the structure relaxed from parallel spins. With the two compared states relaxed and with the full k-points, this state lies 19.9 meV per Sc below parallel spins."]}}